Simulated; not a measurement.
{"layers_of": "cod", "formula": "C8H12", "series": "Only the coverage changes.", "abbreviations": {"cod": "1,5-cyclooctadiene, C8H12"}, "face": "θ-CuAl₂(101)", "about": "Part of a network of reactions for the thermal atomic layer deposition of CuAl2 on itself. The slab was cut from the crystal at rev-vdW-DF2's lattice (a = 6.044, c = 4.870 Å), and is 6.3 Å thick, with its lowest 42% of atoms held and Al and Cu outermost. In rev-vdW-DF2 its surface energy is 20% above that of the lowest face that was tried, (001), at chemical potentials midway between those of the film's equilibria with its two neighbouring solids. In rev-vdW-DF2's tests of this slab with Cl, CO and an adatom, a finer k-mesh than the energies' moved an energy of adsorption by up to 0.03 eV (2.5%), a wider cell (where the site was the same) by 0.01 eV (1.1%), and more held layers by 0.11 eV (10.4%), where the percentages are of those energies' mean size. By rev-vdW-DF2's static energies this ending would take up more Al even at the film's Al-poor limit, so a lone fragment here binds to a face that would probably be partly covered. The film is taken to be this form of the crystal, though it may grow in another, or be amorphous.", "method": "Plane-wave PAW DFT in our DFT code. rev-vdW-DF2 made the structures and vibrations, from starts that learned potentials proposed, and r²SCAN+rVV10, optB88-vdW and RPBE are single points on those structures. optB88-vdW is close kin to rev-vdW-DF2, so their agreement shows little. RPBE has no dispersion, so it binds large fragments too weakly, to the slab and to each other. A star marks what is adsorbed. Energies are electronic, with no zero-point energy unless they say so. PET-MAD ran with D3 dispersion. The slab is Al64Cu32, with its lowest 40 atoms held, in a cell of 1.88 nm² by 25 Å, with a dipole correction. Its k-mesh is 2×2 shifted for structures and 2×2 shifted for energies, which are extrapolated from a Gaussian smearing of 0.2 eV. Each energy had a search for lower electronic states. rev-vdW-DF2's also tested for a magnet, and the other methods have spin only where it found one. Each layer is the lowest that was found with every copy whole and touching the slab, and with no atom of the slab over about 1.8 Å from its site. It has to repeat with the cell, so an order that doesn't fit is missed. Copies may not come within bonding distance, of about 1.25 single bonds, except by metal, Si or B atoms, or as bare P. Nothing here tests a layer against breaking up, or against a compound of the film. The cell holds only a few copies, and some counts can't pack evenly in it. So where the binding jumps, and by how much, depends on the cell as well as on the ligand. ", "known_errors": ["Against 9 binding energies of H, O and small molecules on Ru, Rh and Ir, derived from measurements, the mean absolute error was 0.33 eV (29% of the mean size) in rev-vdW-DF2, 0.49 (43%) in r²SCAN+rVV10, 0.33 (29%) in optB88-vdW and 0.29 (25%) in RPBE. In rev-vdW-DF2, all of them were too strong. RPBE's error is mostly that of NH₃ and two alkanes, which it binds too weakly or not at all. In rev-vdW-DF2, 7 differences between them of over 0.2 eV (0.61 on average) were 25% off, and 100% had the right sign. So rev-vdW-DF2 missed our pass mark (0.2 eV and 25%, with differences under 50% off and 85% right in sign). Trends between faces are barely tested. No measured case had a halogen, a precursor or a large ligand, or was on Mo or a compound.", "Against the 7 densest layers seen in vacuum on Ru and Rh, the mean absolute error was 0.10 of a layer (17% of the mean size) in rev-vdW-DF2, 0.14 (23%) in r²SCAN+rVV10, 0.10 (17%) in optB88-vdW and 0.08 (14%) in RPBE. Ours end where one more molecule binds by under 30 kT, partly at assumed temperatures, and Cl's and Br's were 56% and 31% too dense in rev-vdW-DF2, though slow sticking may limit the measured ones. Against 2 measured falls of binding with coverage on Ru, the mean absolute error was 0.18 eV (41% of the mean size) in rev-vdW-DF2, 0.15 (34%) in r²SCAN+rVV10, 0.18 (40%) in optB88-vdW and 0.07 (16%) in RPBE. So rev-vdW-DF2 met our pass mark (20% in the layers, and 0.2 eV and 50% in the falls). No measured case was of a large ligand, or on Mo or a compound.", "For 42 random fragments and faces, a search twice as long from another seed differed by 0.010 eV a copy on average over 216 counts (4% of their mean change with coverage), and 0.24 at worst, where no atom of the slab had moved by over 0.8 Å. Where one had, it was 0.037 eV a copy on average over 69 counts (11% of their mean change with coverage), and 0.23 at worst.", "In 54 random cases with no spin in the narrower cells, VASP's r²SCAN+rVV10 gave the changes in a copy's mean energy with coverage within 0.011 eV of this program's on average (2.4% of their mean size), and 0.05 eV at worst."], "search": "At each count the learned potential PET-MAD began 80 to 112 relaxations, of ordered and random arrangements and of changes to the lowest. Another learned potential also ranked the lowest, with short anneals. DFT relaxed up to 5 of each count, and a lower one may exist.", "reaction": "cod(g) → cod*", "how_to_read": "A further copy's energy is the mean for those added since the row before. Structures have z from the clean slab's highest atom, and leave out H. Distances between copies leave out H.", "clean_face_in_rev-vdW-DF2": {"sides_Å": [[14.37, 0.0], [-5.98, 13.06]], "repeats_of_its_smallest_cell": 8, "work_function_eV": 4.58, "highest_atoms_Å": "Cu 2.75 9.89 -2.20; Cu 7.83 6.63 -2.20; Cu -1.90 8.26 -2.20; Cu 3.19 4.99 -2.20; Cu 8.27 1.73 -2.20; Cu -1.45 3.36 -2.20; Cu 3.63 0.10 -2.20; Cu 7.39 11.52 -2.20; Al 0.19 9.69 -1.84; Al 5.28 6.42 -1.84; Al 9.92 8.06 -1.84; Al 0.64 4.79 -1.84; Al 5.72 1.52 -1.84; Al 10.36 3.16 -1.84; Al -4.89 12.96 -1.84; Al 4.83 11.32 -1.84; Al 4.44 8.74 -0.70; Al 9.52 5.48 -0.70; Al -0.21 7.11 -0.70; Al 4.88 3.85 -0.70; Al 9.97 0.58 -0.70; Al 0.24 2.21 -0.70; Al -0.65 12.01 -0.70; Al 9.07 10.38 -0.70; Cu 1.90 8.51 -0.32; Cu 6.99 5.24 -0.32; Cu -2.74 6.88 -0.32; Cu 2.35 3.61 -0.32; Cu 7.43 0.34 -0.32; Cu 12.07 1.98 -0.32; Cu -3.19 11.78 -0.32; Cu 6.54 10.14 -0.32; Al 6.97 7.75 0.00; Al 12.05 4.49 0.00; Al 2.32 6.12 0.00; Al 7.41 2.85 0.00; Al 6.52 12.65 0.00; Al 2.78 1.22 0.00; Al 1.88 11.02 0.00; Al -2.76 9.39 0.00"}, "layers": [{"copies": 1, "per_nm²": 0.5, "each_further_copy_eV": {"rev-vdW-DF2": -0.53, "r²SCAN+rVV10": -0.67, "optB88-vdW": -0.57, "RPBE": 0.46, "range": "1.13 eV, 203% of their mean size (0.14 eV without RPBE)", "signs": "differ, but only by RPBE's"}, "in_rev-vdW-DF2": {"copies_by_their_bonds": {"C to 1 Al; C to 1 Cu": 1}, "bonds_to_the_slab_Å": {"C–Al": "2.06", "C–Cu": "2.09"}, "mean_bader_charge_e": -0.67, "work_function_eV": 4.38, "largest_move_of_a_slab_atom_Å": 0.16, "structure_Å": "C 2.10 10.36 1.84; C 2.09 8.88 1.85; C 3.22 8.18 2.59; C 3.12 8.31 4.13; C 3.40 9.69 4.67; C 2.52 10.70 4.73; C 1.12 10.63 4.20; C 1.05 11.07 2.71"}}, {"copies": 2, "per_nm²": 1.1, "each_further_copy_eV": {"rev-vdW-DF2": -0.76, "r²SCAN+rVV10": -0.89, "optB88-vdW": -0.83, "RPBE": 0.56, "range": "1.45 eV, 191% of their mean size (0.13 eV without RPBE)", "signs": "differ, but only by RPBE's"}, "mean_of_all_copies_eV": {"rev-vdW-DF2": -0.64, "r²SCAN+rVV10": -0.78, "optB88-vdW": -0.7, "RPBE": 0.51}, "in_rev-vdW-DF2": {"copies_by_their_bonds": {"C to 1 Al; C to 1 Cu": 2}, "bonds_to_the_slab_Å": {"C–Al": "2.03 to 2.08", "C–Cu": "2.05 to 2.08"}, "to_the_nearest_other_copy_Å": "3.43", "mean_bader_charge_e": -0.73, "work_function_eV": 4.3, "largest_move_of_a_slab_atom_Å": 0.74, "structure_Å": "C 12.01 -0.91 4.62; C 10.99 -1.77 4.51; C 11.07 -3.17 3.95; C 11.04 -3.27 2.40; C 12.30 -2.72 1.77; C 12.44 -1.24 1.76; C 13.56 -0.68 2.65; C 13.40 -1.15 4.12; C 7.72 5.26 4.66; C 8.78 6.08 4.66; C 8.80 7.50 4.17; C 8.94 7.66 2.63; C 7.71 7.21 1.83; C 7.47 5.72 1.76; C 6.29 5.21 2.58; C 6.38 5.61 4.08"}}, {"copies": 3, "per_nm²": 1.6, "each_further_copy_eV": {"rev-vdW-DF2": -0.8, "r²SCAN+rVV10": -0.9, "optB88-vdW": -0.92, "RPBE": 0.67, "range": "1.59 eV, 193% of their mean size (0.12 eV without RPBE)", "signs": "differ, but only by RPBE's"}, "mean_of_all_copies_eV": {"rev-vdW-DF2": -0.7, "r²SCAN+rVV10": -0.82, "optB88-vdW": -0.78, "RPBE": 0.56}, "in_rev-vdW-DF2": {"copies_by_their_bonds": {"C to 1 Al; C to 1 Cu": 3}, "bonds_to_the_slab_Å": {"C–Al": "2.03 to 2.07", "C–Cu": "2.06 to 2.08"}, "to_the_nearest_other_copy_Å": "3.53 to 3.57", "mean_bader_charge_e": -0.75, "work_function_eV": 4.28, "largest_move_of_a_slab_atom_Å": 0.74, "structure_Å": "C -2.07 6.82 4.64; C -0.94 7.55 4.63; C -0.81 8.98 4.17; C -0.71 9.19 2.64; C -1.99 8.86 1.86; C -2.32 7.39 1.76; C -3.52 6.93 2.57; C -3.38 7.29 4.08; C 2.75 -1.15 4.65; C 3.96 -0.56 4.71; C 4.31 0.80 4.17; C 4.59 0.89 2.65; C 3.34 0.63 1.79; C 2.89 -0.80 1.72; C 1.57 -1.09 2.42; C 1.57 -0.62 3.90; C 1.79 3.69 4.68; C 2.87 4.48 4.80; C 3.04 5.85 4.21; C 3.45 5.91 2.71; C 2.33 5.42 1.79; C 2.10 3.94 1.77; C 0.78 3.48 2.36; C 0.60 3.98 3.83"}}, {"copies": 4, "per_nm²": 2.1, "each_further_copy_eV": {"rev-vdW-DF2": -0.79, "r²SCAN+rVV10": -0.79, "optB88-vdW": -0.97, "RPBE": 0.5, "range": "1.47 eV, 193% of their mean size (0.18 eV without RPBE)", "signs": "differ, but only by RPBE's"}, "mean_of_all_copies_eV": {"rev-vdW-DF2": -0.72, "r²SCAN+rVV10": -0.81, "optB88-vdW": -0.83, "RPBE": 0.54}, "in_rev-vdW-DF2": {"copies_by_their_bonds": {"C to 1 Al; C to 1 Cu": 3, "C to 1 Al (×2)": 1}, "bonds_to_the_slab_Å": {"C–Al": "2.02 to 2.08", "C–Cu": "2.06 to 2.08"}, "to_the_nearest_other_copy_Å": "3.53 to 4.01", "mean_bader_charge_e": -0.87, "work_function_eV": 4.3, "largest_move_of_a_slab_atom_Å": 0.73, "structure_Å": "C -2.16 6.84 4.64; C -1.02 7.56 4.65; C -0.89 8.99 4.19; C -0.76 9.21 2.66; C -2.03 8.88 1.86; C -2.37 7.41 1.76; C -3.58 6.95 2.56; C -3.46 7.31 4.07; C -3.22 11.98 4.65; C -2.01 12.56 4.70; C -1.65 13.91 4.14; C -1.39 13.97 2.61; C -2.65 13.71 1.77; C -3.11 12.28 1.72; C -4.43 12.01 2.43; C -4.41 12.50 3.91; C 1.72 3.70 4.68; C 2.80 4.49 4.82; C 2.98 5.87 4.23; C 3.43 5.92 2.75; C 2.33 5.43 1.80; C 2.10 3.96 1.77; C 0.76 3.50 2.34; C 0.54 3.99 3.80; C 10.18 1.45 4.70; C 9.99 2.78 4.66; C 8.72 3.45 4.21; C 8.57 3.62 2.68; C 8.29 2.33 1.87; C 9.45 1.33 1.78; C 9.37 0.12 2.71; C 9.18 0.45 4.22"}}, {"copies": 5, "per_nm²": 2.7, "each_further_copy_eV": {"rev-vdW-DF2": -0.26, "r²SCAN+rVV10": -0.85, "optB88-vdW": -0.33, "RPBE": 1.69, "range": "2.54 eV, 325% of their mean size (0.59 eV without RPBE)", "signs": "differ, but only by RPBE's"}, "mean_of_all_copies_eV": {"rev-vdW-DF2": -0.63, "r²SCAN+rVV10": -0.82, "optB88-vdW": -0.73, "RPBE": 0.77}, "in_rev-vdW-DF2": {"copies_by_their_bonds": {"C to 1 Al; C to 1 Cu": 4, "C to 1 Al and 1 Cu; C to 1 Cu": 1}, "bonds_to_the_slab_Å": {"C–Al": "2.00 to 2.26", "C–Cu": "2.04 to 2.23"}, "to_the_nearest_other_copy_Å": "3.55 to 3.69", "mean_bader_charge_e": -0.76, "work_function_eV": 4.07, "largest_move_of_a_slab_atom_Å": 0.22, "structure_Å": "C 6.57 5.71 4.75; C 7.48 6.68 4.87; C 7.40 8.05 4.26; C 7.79 8.12 2.76; C 6.80 7.43 1.83; C 6.79 5.93 1.78; C 5.60 5.25 2.46; C 5.34 5.77 3.90; C 3.46 -1.15 4.78; C 4.17 -0.01 4.75; C 3.70 1.31 4.21; C 3.78 1.48 2.67; C 2.81 0.61 1.87; C 3.06 -0.87 1.84; C 2.13 -1.72 2.70; C 2.09 -1.30 4.19; C 8.37 2.22 4.81; C 7.73 1.05 4.96; C 8.04 -0.21 4.20; C 7.49 -0.32 2.75; C 8.15 0.62 1.74; C 7.80 2.09 1.84; C 8.90 2.97 2.44; C 9.44 2.47 3.80; C 12.77 1.69 4.81; C 12.16 0.51 4.97; C 12.57 -0.78 4.31; C 12.14 -0.95 2.83; C 12.86 -0.06 1.82; C 12.52 1.43 1.79; C 13.51 2.37 2.47; C 13.93 1.93 3.90; C -1.56 6.22 4.50; C -0.75 7.27 4.28; C -1.17 8.62 3.77; C -1.28 8.76 2.23; C -2.49 7.98 1.67; C -2.32 6.50 1.73; C -3.24 5.74 2.67; C -3.02 6.20 4.15"}}, {"copies": 6, "per_nm²": 3.2, "each_further_copy_eV": {"rev-vdW-DF2": -0.57, "r²SCAN+rVV10": -0.92, "optB88-vdW": -0.73, "RPBE": 1.43, "range": "2.35 eV, 258% of their mean size (0.35 eV without RPBE)", "signs": "differ, but only by RPBE's"}, "mean_of_all_copies_eV": {"rev-vdW-DF2": -0.62, "r²SCAN+rVV10": -0.84, "optB88-vdW": -0.73, "RPBE": 0.88}, "in_rev-vdW-DF2": {"copies_by_their_bonds": {"C to 1 Al; C to 1 Cu": 4, "C to 1 Al and 1 Cu; C to 1 Cu": 2}, "bonds_to_the_slab_Å": {"C–Al": "2.00 to 2.24", "C–Cu": "2.04 to 2.24"}, "to_the_nearest_other_copy_Å": "3.42 to 3.61", "mean_bader_charge_e": -0.75, "work_function_eV": 3.94, "largest_move_of_a_slab_atom_Å": 0.25, "structure_Å": "C 12.72 1.74 4.80; C 12.12 0.55 4.96; C 12.55 -0.74 4.32; C 12.15 -0.93 2.84; C 12.87 -0.04 1.82; C 12.52 1.45 1.78; C 13.51 2.40 2.47; C 13.89 1.98 3.91; C 2.53 8.26 4.81; C 1.93 7.08 4.96; C 2.37 5.78 4.32; C 1.96 5.60 2.84; C 2.69 6.49 1.82; C 2.35 7.98 1.78; C 3.33 8.92 2.47; C 3.71 8.50 3.92; C 8.27 1.82 4.60; C 7.61 0.68 4.86; C 7.79 -0.66 4.19; C 7.17 -0.76 2.76; C 7.96 0.06 1.76; C 7.68 1.51 1.68; C 8.84 2.40 2.17; C 9.34 1.98 3.57; C -1.92 8.34 4.61; C -2.58 7.20 4.87; C -2.40 5.87 4.19; C -3.01 5.76 2.77; C -2.22 6.59 1.76; C -2.50 8.04 1.69; C -1.34 8.93 2.18; C -0.84 8.51 3.58; C 7.53 5.53 4.82; C 8.18 6.70 4.82; C 7.69 7.99 4.23; C 7.85 8.10 2.69; C 6.92 7.20 1.87; C 7.18 5.72 1.85; C 6.25 4.86 2.70; C 6.19 5.30 4.19; C 3.35 -1.00 4.81; C 4.01 0.17 4.81; C 3.51 1.46 4.22; C 3.67 1.57 2.69; C 2.73 0.68 1.87; C 2.99 -0.80 1.84; C 2.06 -1.66 2.70; C 2.01 -1.22 4.20"}}, {"copies": 7, "per_nm²": 3.7, "mean_of_all_copies_eV": {"rev-vdW-DF2": -0.33, "r²SCAN+rVV10": -0.49, "optB88-vdW": -0.46, "RPBE": 1.54}, "in_rev-vdW-DF2": {"copies_by_their_bonds": {"C to 1 Al; C to 1 Cu": 4, "C to 1 Al (×2)": 3}, "bonds_to_the_slab_Å": {"C–Al": "2.00 to 2.20", "C–Cu": "2.02 to 2.14"}, "to_the_nearest_other_copy_Å": "3.13 to 3.30", "mean_bader_charge_e": -0.97, "work_function_eV": 4.07, "largest_move_of_a_slab_atom_Å": 1.09, "structure_Å": "C 1.69 9.22 4.81; C 2.42 10.33 4.69; C 3.67 10.49 3.86; C 3.50 10.65 2.31; C 2.11 10.35 1.78; C 1.73 8.90 1.73; C 2.48 7.96 2.67; C 1.88 7.92 4.09; C 5.73 4.95 4.64; C 6.27 6.13 4.99; C 5.89 7.44 4.36; C 6.54 7.76 2.99; C 6.13 6.93 1.77; C 6.48 5.48 1.71; C 5.42 4.49 2.17; C 4.75 4.81 3.52; C 3.83 0.53 1.71; C 4.99 -0.46 1.59; C 4.80 -1.76 2.36; C 4.95 -1.72 3.91; C 3.68 -1.29 4.58; C 3.31 -0.01 4.72; C 4.20 1.10 4.25; C 3.98 1.58 2.80; C 9.00 2.59 1.78; C 8.67 1.09 1.77; C 8.22 0.52 3.14; C 7.59 1.49 4.15; C 8.43 2.47 4.93; C 9.70 2.86 4.78; C 10.67 2.40 3.74; C 10.41 2.87 2.28; C 1.34 2.91 4.37; C 1.14 4.22 4.54; C -0.06 4.96 4.03; C -0.02 5.30 2.52; C -0.42 4.14 1.59; C 0.72 3.17 1.31; C 0.64 1.86 2.10; C 0.41 2.00 3.63; C 8.58 11.48 5.14; C 7.68 12.47 5.22; C 6.38 12.40 4.49; C 6.35 12.73 2.97; C 6.92 11.75 1.92; C 8.41 11.39 1.88; C 8.92 10.32 2.86; C 8.36 10.28 4.29; C -3.55 7.80 4.81; C -4.65 7.08 4.52; C -4.70 5.89 3.61; C -4.67 6.15 2.08; C -3.30 6.57 1.60; C -3.01 8.02 1.79; C -2.00 8.33 2.88; C -2.21 7.55 4.20"}}, {"copies": 8, "per_nm²": 4.3, "mean_of_all_copies_eV": {"rev-vdW-DF2": 0.11, "r²SCAN+rVV10": -0.01, "optB88-vdW": -0.08, "RPBE": 2.15}, "in_rev-vdW-DF2": {"copies_by_their_bonds": {"C to 1 Al (×2)": 8}, "bonds_to_the_slab_Å": {"C–Al": "2.04 to 2.08"}, "to_the_nearest_other_copy_Å": "3.19", "mean_bader_charge_e": -1.23, "work_function_eV": 4.36, "largest_move_of_a_slab_atom_Å": 0.71, "structure_Å": "C 8.83 1.76 5.31; C 7.53 2.06 5.22; C 6.66 1.62 4.07; C 6.76 2.43 2.75; C 7.54 1.76 1.61; C 9.07 1.71 1.63; C 9.84 1.81 2.96; C 9.53 0.98 4.24; C -1.35 8.29 5.31; C -2.65 8.58 5.22; C -3.51 8.14 4.07; C -3.41 8.95 2.75; C -2.63 8.29 1.62; C -1.10 8.24 1.63; C -0.34 8.34 2.96; C -0.64 7.51 4.24; C 3.73 5.02 5.31; C 2.43 5.32 5.22; C 1.57 4.88 4.07; C 1.68 5.69 2.75; C 2.46 5.03 1.62; C 3.98 4.98 1.63; C 4.75 5.08 2.97; C 4.44 4.25 4.24; C 7.94 11.55 5.31; C 6.64 11.85 5.22; C 5.77 11.42 4.07; C 5.87 12.22 2.75; C 6.65 11.56 1.62; C 8.18 11.51 1.63; C 8.95 11.60 2.96; C 8.64 10.77 4.24; C 4.39 -0.36 5.10; C 3.72 0.79 5.23; C 2.62 1.20 4.29; C 3.07 1.57 2.83; C 3.16 0.48 1.75; C 4.51 -0.22 1.71; C 4.71 -1.39 2.68; C 4.04 -1.39 4.08; C 8.57 6.18 5.11; C 7.90 7.33 5.23; C 6.81 7.74 4.29; C 7.25 8.10 2.83; C 7.35 7.01 1.75; C 8.70 6.31 1.71; C 8.91 5.15 2.69; C 8.23 5.15 4.08; C 13.66 2.90 5.11; C 12.99 4.05 5.23; C 11.90 4.47 4.29; C 12.35 4.83 2.83; C 12.44 3.74 1.76; C 13.79 3.04 1.71; C 14.00 1.88 2.69; C 13.32 1.88 4.08; C 3.49 9.45 5.11; C 2.82 10.59 5.23; C 1.72 11.01 4.29; C 2.17 11.37 2.83; C 2.27 10.28 1.75; C 3.62 9.58 1.71; C 3.82 8.41 2.69; C 3.14 8.42 4.08"}}], "denser_layers": "With 9 copies PET-MAD's relaxations left no such layer: two copies came within bonding distance (20 starts); a copy rose out of contact with the slab (9 starts); one of the slab's atoms left its site (3 starts). DFT didn't try that count. Beyond 6 in the cell further copies are unbound against cod(g) in every method, so those rows are forced packings. A real layer may saturate well before that, or take up more by rebuilding the face further.", "unevenness": "In rev-vdW-DF2 these counts lie above patches of a thinner and a denser layer: 2 (0.15 eV a cell), 5 (0.16 eV a cell). Either the copies gather into islands, or the denser layer rebuilds the face, or the cell or the search missed a lower arrangement.", "whether_the_methods_agree_on_further_copies": {"margin_eV": 0.05, "on_each_member's_sign": {"agree": 0, "disagree": 6}, "on_each_pair's_order": {"agree": 1, "disagree": 9, "too_close_to_tell": 5}}, "doubts": ["Some of these results are doubtful; see the notes after them."], "notes_on_the_results": {"doubts": ["With 7 in the cell, atoms of the slab move by up to 1.1 Å, which the listed structures don't show. So those energies include a lifting of atoms or a rebuilding of the face, which wasn't searched for itself. They can lie several eV a cell above the lowest, so no further copy's energy is listed between such a row and the next."]}, "run_times": ["a search for a fragment's layers with the learned potential PET-MAD (296 atoms): 8,665 s on 16 vCPUs (Intel Xeon).", "anneals by molecular dynamics, and relaxations with a learned potential, and not DFT, 8 runs (116 to 256 atoms): 124 to 187 s each on one shared H100.", "relaxations with a learned potential, and not DFT, 8 runs (116 to 256 atoms): 2 to 7 s each on one shared H100.", "rev-vdW-DF2 relaxation of a slab in our DFT code, 35 runs (96 to 256 atoms): 46 to 2,610 s each on 16 vCPUs (AMD EPYC, Intel Xeon).", "rev-vdW-DF2 single point on a slab in our DFT code, with a search for lower electronic states, 10 runs (96 to 256 atoms): 40 to 458 s each on 16 vCPUs (AMD EPYC, Intel Xeon).", "r²SCAN+rVV10 single point on a slab in our DFT code, with a search for lower electronic states, 9 runs (96 to 256 atoms): 123 to 505 s each on 16 vCPUs (AMD EPYC, Intel Xeon).", "optB88-vdW single point on a slab in our DFT code, with a search for lower electronic states, 9 runs (96 to 256 atoms): 31 to 142 s each on 16 vCPUs (AMD EPYC, Intel Xeon).", "RPBE single point on a slab in our DFT code, with a search for lower electronic states, 9 runs (96 to 256 atoms): 27 to 134 s each on 16 vCPUs (AMD EPYC, Intel Xeon)."]}